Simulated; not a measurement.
{"formula": "LiAgRuBr6", "space_group": "P-31c", "property": "magnetic ground state among collinear orders", "method": {"name": "r²SCAN+rVV10", "program": "dft", "known_error": "On oxides and halides that come out as metals without a U in our tests, it told rightly whether a magnet has a net moment or is an antiferromagnet in 25 of 44, and gave moments to 32 of 38 that have no magnetic order. Its competing phases and elements may have used any of our builds. Put on one zero, their energies agreed within 0.13 meV per atom in nine of ten, but about one magnetic run in fifty ended in another state."}, "notes": ["The moments are spins alone, and a site's is that within a sphere whose radius is about 0.4 of its atom's shortest bond. That holds only a third to three quarters of a 4d or 5d ion's spin.", "Without a U, r²SCAN+rVV10 can turn an insulating oxide or halide with moments into a metal.", "r²SCAN+rVV10 can give a metal moments that are too large, or that the real one lacks, and can choose the wrong order."], "caution": "Some of these results are doubtful; see the notes after them.", "values": {"magnetic_order": "antiferromagnetic", "kind_of_order_is_decided_in_this_method": false, "net_moment_μB_per_formula_unit": 0.0, "site_moments_μB": {"Ru": [1.24, -1.24], "Br": [0.04, -0.04]}, "list_of_orders": [{"order": "the ground state's order (spins opposed in none of the Ru–Ru pairs at 6.57 Å and all at 7.10 Å)", "energy_meV_per_magnetic_atom": -7.6}, {"order": "spins opposed in 2/3 of the Ru–Ru pairs at 6.57 Å and 1/3 at 7.10 Å", "energy_meV_per_magnetic_atom": -3.6}, {"order": "spins opposed in none of the Ru–Ru pairs at 6.57 Å and half at 7.10 Å", "energy_meV_per_magnetic_atom": -3.2}, {"order": "spins opposed in 2/3 of the Ru–Ru pairs at 6.57 Å and 2/3 at 7.10 Å", "energy_meV_per_magnetic_atom": -1.1}, {"order": "parallel spins", "energy_meV_per_magnetic_atom": 0}]}, "structure": {"cell": {"a": 6.565, "c": 12.002}, "sites": [["Li", "2c", "1/3", "2/3", 0.25], ["Ag", "2b", 0, 0, 0], ["Ru", "2d", "2/3", "1/3", 0.25], ["Br", "12i", 0.0171, 0.3638, 0.6299]], "relaxed_in": "r²SCAN+rVV10", "starting_structure": "a calculated one from the Alexandria database"}, "ground_state": {"method": "r²SCAN+rVV10", "program": "dft", "energy_above_hull_meV_per_atom": 8}, "notes_on_the_results": {"notes": ["By their coarse meshes of k-points, the list's energies can be several meV off.", "The magnetic order is undecided, since the lowest states are too close to rank with confidence. One of them has a net moment of 2.0 μB per formula unit, and the values are for another. Spins are parallel out to 6.57 Å, and opposed in all of the Ru–Ru pairs at 7.10 Å and in all at 9.67 Å. The spins form alternating (001) layers, 6.0 Å apart. With its spins parallel, the net moment is 2.00 μB per formula unit, which counts the spin outside the spheres too.", "This is the lowest state found from 11 collinear starts. The list's distances and energies, per Ru, are from rougher runs with fewer k-points, on the structure relaxed from parallel spins. With the full k-points, and relaxed only where that promised a gain, this state lies 3.7 meV per Ru below parallel spins. Relaxing this order promised next to no gain, so its structure is the one to which the parallel start relaxed. The list leaves out the state without moments, which lies at +305.", "The Ru ions lie on a symmetry axis and, by a rough count from the net moment, may have their d level partly filled. Uniform strains that split it led to no clearly lower state, but no run started from a Jahn–Teller distortion that alternates from ion to ion. So r²SCAN+rVV10 could have missed a gap that needs such a distortion, or an order of the orbitals or charges.", "The ground state leaves out spin–orbit coupling, which is strong on Ru, and can change or remove the moments, and with them the order and any gap."]}}